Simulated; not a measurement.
{"film": "amorphous In–La oxide (In:La = 5:1)", "defect": "one added H", "series": "Added H atoms in amorphous In–La oxide (In:La = 5:1), from site to site", "method": "Plane-wave PAW DFT in our DFT code, at the one k-point (¼, ¼, ¼) and at the film's own fixed lattice. r²SCAN found the structures, with the middle of a smooth cutoff at 330 eV in the searches and then at 540 eV. HSE06, DD-PBE0 and HISS are single points at those structures, at 510 eV. DD-PBE0 has 1/ε∞ = 0.245 of exact exchange, by the film's calculated ε∞, and HISS is a double range-separated hybrid. An even number of electrons was relaxed without spin, and then tested for a lower magnetic state in r²SCAN, but in the hybrids only at saddles with a narrow gap. \"HSE06, relaxed\" is no single point, but has each structure converged again in HSE06. At each charge DFT relaxed starting structures about the site, and for a full shell that stayed there a learned potential proposed more. The lowest form at the site was taken, which needn't be the lowest in the cell. Where hops were searched, it then settled, step by step, into any lower minimum that it reaches with its electrons kept, either over less than 0.2 eV or, if that minimum is no hop away, by a way no higher than its lowest hop. Values are for the settled form unless they say otherwise. H was searched throughout one sphere, of radius 3.5 Å about an O, so its forms lie at different places. At +1 it's a hydroxyl. At −1 it was searched as H⁻ on metal, and separately as a hydroxyl beside two electrons that metals trap within 4.2 Å of the H, and a level takes the lower of those in each method unless it says otherwise. That second search mostly began by drawing two metals together as the O between them made way, or by making room for a lone pair on any Sn, Sb or Ge. It had no learned potential, hops or settling, so how fast its form arises is unknown, and charge 0 wasn't started from it. A formation energy has the Fermi level at the conduction edge, counts O from ½O₂ and H from ½H₂ at rest, and has Kumagai and Oba's correction for a charge's images. A level (q/q′) is the Fermi level at which those charges tie. Levels are counted from the same method's conduction edge in the perfect cell, with its atoms at rest, so a negative one is in the gap and a positive one in the band. That edge is at Γ, from a 2×2×2 mesh. Electrons that spread over more than a quarter of the atoms are the band's, and give no value. Atoms' shares and charges, lengths and harmonic wavenumbers are r²SCAN's. A free energy adds the ideal gas and three modes for each atom that comes or goes, and no other change in the film's vibrations or edges. To see whether the glass itself had relaxed, each full shell's form was undone, with any missing O put back in the best of up to 25 holes. A form one hop away wasn't, and may include such a gain. It's the end of one of the lowest few hops, and others may end lower. A metal counts as bonded to O and to H within 2.65 and 2.45 Å for In and 3.2 and 2.9 Å for La. A bond to O is broken or made if it passes that by 0.15 Å on both sides. Coordinates are in Å from the O, the vacant site, the H or the middle of two H.", "film's_making": "The film is modelled by 6 cubic and periodic cells of 150 atoms, with no surface and no hydrogen of their own. They're fully oxidised (In at +3, La at +3), so no cation dopes them, and they have no carriers. A learned potential cooled each from a melt, at 30 K/ps from 1,900 to 700 K, at no pressure. Its cations began mixed at random, and cells so small can't show whether they would separate. r²SCAN relaxed the cells to zero pressure, though a cube keeps a shear stress, mostly of 1 to 2 GPa, and aged them: it put a vacancy (neutral, and +2) or a proton at each O, or a hydride beside each metal atom, relaxed, undid that and relaxed again, and kept forms that were over 0.04 eV lower with no O–O or metal–metal bond. A wider search can still find lower ones. A sputtered or ALD film isn't made so, and its structure may differ.", "known_errors": "A random sample of defects was repeated, across some tens of amorphous oxides of In or Sn with various other cations. At the same structures, 34 r²SCAN levels differed in VASP by 0.03 eV, and 70 formation energies by 0.05 (root mean squares; 2 and 4% of the gap). From each method's conduction edge, 136 levels lay on average 0.53 eV higher in r²SCAN than in the RPA with G₀W₀'s edge, and 0.38 higher in HSE06 (20 and 14% of G₀W₀'s gap). DD-PBE0's and HISS's differed from the RPA's by 2 and 4% of it (root mean squares), though their gaps are 19 and 23% wider. None of those was a one-electron level, or that of a hydroxyl's own search. At 16 sites in ten oxides with other cations than In, Ga and Zn, about 50% more starts were added to r²SCAN's search for a hydroxyl at −1. Fourteen kept their energy within 0.05 eV. One came out 0.09 eV higher, and one 0.74 lower, which lowers its level by about a third of r²SCAN's gap. The following tests are of the same methods in amorphous In–Ga–Zn oxides. At 34 sites r²SCAN's search was repeated with twice the effort and another seed. Of their 60 forms, 49 kept their energy within 0.05 eV. Seven came out lower, by up to 0.4 eV (about 30% of r²SCAN's gap), and four higher, by up to 0.75. Forms in five compositions were relaxed again in cells eight times as large, in r²SCAN at the lower cutoff and with no new search. Some bare vacancies then gave their electrons to the band, and fell by 0.4 to 1.5 eV (30% of r²SCAN's gap or more), so the small cell can hold forms that a film wouldn't. They were all three neutral ones whose filled level lay within 0.3 eV of the conduction edge, three of 13 from there to 0.7, and seven of nine at +1 within 0.6, but none of 13 deeper forms. With electrons kept at the defect, 39 levels moved by 0.05 eV (root mean square; 4% of that gap), and 81 formation energies by 0.06, but 20 others, in which more than five atoms move over 0.5 Å, by 0.18 (15%). Those tests were made before the hydroxyl was searched at −1. With about twice the starts its energy stayed within 0.05 eV at 17 of 24 sites, fell at six, by up to 0.3 eV (about 25% of r²SCAN's gap), and rose at one, by 0.4. A site then also starts from the whole cell's other minima, which lowered about one in eight, by a median of 0.3 eV and up to 1.2. Others may be missed by as much. In cells eight times as large, 20 forms with two electrons trapped beside one H were relaxed again too. Five of the nine whose filled level lay over r²SCAN's conduction edge or within 0.3 eV of it gave them to the band, but none of 11 deeper ones. With their electrons kept, their levels moved by 0.05 eV (root mean square; 3% of r²SCAN's gap). With the hydroxyl, 13 r²SCAN levels differed in VASP by 0.02 eV (2% of the gap), and 11 lay on average 0.57 eV over the RPA's, HSE06's 0.36 over, DD-PBE0's 0.04 under and HISS's 0.06 over (19, 12, 1 and 2% of G₀W₀'s gap). The correction for images puts its whole charge at the H, which by a model of two point charges lowers its level by about 0.02 eV.", "lab_check": "Nothing that this method gives for defects in this film has been checked against measurements. Against six measured amorphous oxides with Sn or Mg, HSE06's gaps were on average 31% too narrow, and HISS's and DD-PBE0's 12 and 15% off (root mean squares). What follows is of the same method in oxides of In, Ga and Zn alone. We found no measured thermodynamic level or formation energy of this defect in an amorphous film, so those and their trends with composition are unchecked. r²SCAN and HSE06 make H a shallow donor in crystalline ZnO, In₂O₃ and β-Ga₂O₃, as H or muonium is observed to be, while DD-PBE0 and HISS put its (+1/−1) level 0.3 eV under β-Ga₂O₃'s conduction edge. In dense amorphous InGaZnO₄ each method makes the lowest H⁺ stabler than the lowest H⁻ up to the conduction edge, in all eight cells, and in HSE06 no neutral atom was stable at any of 58 sites, as measured carriers and muons imply. A hydroxyl beside two trapped electrons, which was searched after that check, is stabler than the cell's lowest H⁺ at the edge in one of them in DD-PBE0 and HISS, and in none in r²SCAN or HSE06. With no bar set, H⁻'s filled level there (at the 50 or so sites where it stood out from the valence band) was on average 27% shallower in HSE06 than a measured state that grows with H but may be OH's, and 3 to 6% deeper in HISS and DD-PBE0. Five of hydrogen's harmonic wavenumbers in crystalline ZnO and In₂O₃ were 5.3% from measured ones in r²SCAN (root mean square, with the stretches' anharmonicity taken out), which just misses our bar of 5%. HSE06's gap of amorphous InGaZnO₄ is 21% under measured ones, and DD-PBE0's and HISS's are 8 to 9% over.", "cell": {"atoms": "In50 La10 O90", "side_Å": 12.73, "film's_density_g/cm³": 6.82}, "site": "cell 6, site 114, an O that was chosen at random, apart from its cell's others", "cell's_gap_eV": {"r²SCAN": 1.53, "HSE06": 2.43, "DD-PBE0": 3.09, "HISS": 3.3, "HSE06, relaxed": 2.49}, "calculated_static_permittivity_in_the_correction": 17.0, "charges": [{"charge": "+1", "starting_structures": "53, of which 5 went to another place or bonding", "hydrogen_is": "a hydroxyl", "hydrogen": [{"nearest_O_Å": 0.987, "next_O_Å": 1.66, "between_those_O_Å": 2.57, "nearest_O's_metals": "In at 2.27 Å (6 O), La at 2.35 Å (9 O)", "Bader_charge_e": 0.6}], "from_the_chosen_site_Å": 2.81, "film's_change": {"furthest_move": "O by 1.25 Å", "move_over_0.5_Å": "2 O", "bonds_broken": "3 In–O", "bonds_made": "1 In–O"}, "atoms_within_3.5_Å_xyz": "H 0.00 0.00 0.00; O -0.72 -0.56 0.38; O 1.60 0.39 -0.21; In 1.46 -1.91 -0.71; In 1.79 -0.07 1.96; O 0.45 1.45 2.32; O -1.58 2.25 0.53; La -1.83 0.45 2.19; In -2.43 -1.44 -0.83; O -0.30 2.07 -2.13; O -0.66 -2.89 -0.74; La 0.82 2.95 0.18; O -1.80 -0.23 -2.47; In -2.23 1.60 -1.42; O 1.92 -2.17 1.34; In 0.61 0.52 -3.09; O 0.94 -1.52 -2.75; O -3.40 0.37 -0.14", "H's_wavenumbers_cm⁻¹": [3205, 978, 879], "formation_energy_eV": {"r²SCAN": -0.73, "HSE06": -0.68, "DD-PBE0": -0.39, "HISS": -0.46, "HSE06, relaxed": -0.66}, "of_which_the_images'_correction_in_r²SCAN_eV": 0.08, "a_lower_form_one_hop_away": {"hop": "the proton moves to another O", "barrier_in_r²SCAN_eV": 0.95, "formation_energy_eV": {"r²SCAN": -1.05, "HSE06": -1.0, "DD-PBE0": -0.71, "HISS": -0.76, "HSE06, relaxed": -0.96}}, "to_add_for_a_free_energy_eV": {"for its H, against 0.05 bar of H₂": {"100 °C": 0.43}}}, {"charge": "0", "searched_without": "any start from the hydroxyl beside trapped electrons, which with one electron may be a form too, and the lowest", "starting_structures": "2, of which 1 trapped their charge elsewhere in the film and 1 gave electrons to the conduction band", "no_form": "r²SCAN found none here, and the hybrids weren't tried."}, {"charge": "−1", "searched_as": "H⁻ on metal", "starting_structures": "45, of which 7 went to another place or bonding and 8 gave electrons to the conduction band", "hydrogen_is": "H on metal", "hydrogen": [{"nearest_O_Å": 2.672, "its_metals": "In at 1.94 Å (5 O), In at 1.94 Å (5 O), La at 2.77 Å (6 O)", "Bader_charge_e": -0.5}], "from_the_chosen_site_Å": 2.88, "film's_change": {"furthest_move": "O by 1.71 Å", "move_over_0.5_Å": "4 O", "bonds_broken": "4 In–O and 1 La–O", "bonds_made": "4 In–O and 1 La–O"}, "atoms_within_3.5_Å_xyz": "H 0.00 0.00 0.00; In 1.80 -0.72 0.01; In -1.61 0.46 0.99; O -2.16 -1.57 0.13; La 1.14 2.50 -0.34; O 2.28 0.88 1.33; O 2.23 0.79 -1.55; O -1.10 2.54 0.66; O -0.52 2.03 -1.93; O -0.59 0.10 2.82; O 1.40 -2.10 -1.47; O -2.92 0.99 -0.78; In -1.79 0.50 -2.67; O 2.07 -1.95 1.76; O -0.75 -1.24 -3.06", "H's_wavenumbers_cm⁻¹": [1457, 757, 713], "highest_filled_Kohn–Sham_level_with_over_8%_on_H,_where_near_or_over_the_valence_edge_eV": {"HSE06": -2.23, "DD-PBE0": -2.88, "HISS": -3.03, "HSE06, relaxed": -2.29}, "formation_energy_eV": {"r²SCAN": 1.27, "HSE06": 1.21, "DD-PBE0": 0.92, "HISS": 0.91, "HSE06, relaxed": 1.14}, "of_which_the_images'_correction_in_r²SCAN_eV": 0.05, "to_add_for_a_free_energy_eV": {"for its H, against 0.05 bar of H₂": {"100 °C": 0.3}}}, {"charge": "−1", "searched_as": "a hydroxyl beside two trapped electrons", "starting_structures": "78, of which 51 gave electrons to the conduction band, 4 went to another place or bonding and 7 trapped their charge elsewhere in the film. The structure given was relaxed from a minimum of another search in this cell", "hydrogen_is": "a hydroxyl", "hydrogen": [{"nearest_O_Å": 0.97, "next_O_Å": 2.13, "between_those_O_Å": 2.8, "nearest_O's_metals": "In at 2.18 Å (5 O), In at 2.36 Å (6 O), La at 2.80 Å (6 O)", "Bader_charge_e": 0.56}], "trapped_electrons": {"of_the_highest_filled_level": "In with 5 O has 19% (and gains 0.63 e), In with 5 O has 12% (and gains 0.36 e)", "closest_of_those_metals": "In–In at 2.81 Å, against 3.33 in the perfect film"}, "from_the_chosen_site_Å": 2.79, "film's_change": {"furthest_move": "O by 1.80 Å", "move_over_0.5_Å": "1 O and 1 In", "bonds_broken": "2 In–O and 1 La–O", "bonds_made": "1 In–O and 1 La–O"}, "atoms_within_3.5_Å_xyz": "H 0.00 0.00 0.00; O -0.45 0.84 0.15; O -0.32 -1.29 -1.66; In -1.46 0.59 -1.77; O 2.45 0.77 0.02; O 1.72 -2.06 0.13; In -1.32 0.51 2.32; O -1.79 -1.53 1.54; In 2.23 -0.74 1.67; O 0.46 -0.42 2.91; La 2.13 -0.67 -1.98; O 0.70 1.01 -2.91; La 1.52 2.56 1.16; La -0.56 -3.26 -0.14; O -0.77 2.60 2.07", "H's_wavenumbers_cm⁻¹": [3662, 936, 626], "trapped_electrons'_Kohn–Sham_level_eV": {"r²SCAN": -0.04, "HSE06": -0.47, "DD-PBE0": -1.09, "HISS": -0.88, "HSE06, relaxed": -0.68}, "formation_energy_eV": {"r²SCAN": 0.95, "HSE06": 0.84, "DD-PBE0": 0.54, "HISS": 0.72, "HSE06, relaxed": 0.79}, "of_which_the_images'_correction_in_r²SCAN_eV": 0.07, "to_add_for_a_free_energy_eV": {"for its H, against 0.05 bar of H₂": {"100 °C": 0.44}}, "relaxed_at_+1,_in_r²SCAN_at_the_lower_cutoff": {"over_the_form_given_at_+1_eV": 0.05, "film's_furthest_atom_from_its_first_place_Å": 0.45}}], "level_(+1/−1)_from_the_conduction_edge_eV": {"r²SCAN": 0.84, "HSE06": 0.76, "DD-PBE0": 0.47, "HISS": 0.59, "HSE06, relaxed": 0.72}, "that_level_with_each_form_at_−1_eV": {"searched as H⁻ on metal": {"r²SCAN": 1.0, "HSE06": 0.95, "DD-PBE0": 0.65, "HISS": 0.69, "HSE06, relaxed": 0.9}, "searched as a hydroxyl beside two trapped electrons": {"r²SCAN": 0.84, "HSE06": 0.76, "DD-PBE0": 0.47, "HISS": 0.59, "HSE06, relaxed": 0.72}}, "that_level_with_the_lower_forms_one_hop_away_eV": {"r²SCAN": 1.0, "HSE06": 0.92, "DD-PBE0": 0.62, "HISS": 0.74, "HSE06, relaxed": 0.88}, "stable_charge_at_the_conduction_edge,_before_any_hop": {"r²SCAN": "+1", "HSE06": "+1", "DD-PBE0": "+1", "HISS": "+1", "HSE06, relaxed": "+1"}, "those_methods_agree_on_it": true, "notes": ["In the first form at −1, the film doesn't go back once the defect is undone, but in r²SCAN stays 0.12 eV over where it began.", "In the second form at −1, in r²SCAN, the highest filled level lies over the conduction edge or within 0.3 eV of it, so in a larger cell the band may take its electrons."], "note_on_the_runs": "A run of rough relaxations has up to four, with the time of all and the steps of the longest.", "run_times": ["rough r²SCAN relaxations of a search, in our DFT code, 54 runs (150 to 151 atoms): 63 to 2,861 s each on 4 vCPUs (AMD EPYC, AMD EPYC 9755, Intel Xeon).", "relaxations with a learned potential, and not DFT, 2 runs (151 atoms): 8 to 9 s each on one shared H100.", "r²SCAN relaxation and single point, in our DFT code, 5 runs (150 to 151 atoms): 159 to 584 s each on 8 vCPUs (AMD EPYC, Intel Xeon).", "single points in HSE06, DD-PBE0, HISS, with the search for lower states, in our DFT code, 3 runs (150 to 151 atoms): 567 to 1,425 s each on 16 vCPUs (AMD EPYC, Intel Xeon).", "HSE06 relaxation and single point, in our DFT code, 3 runs (150 to 151 atoms): 382 to 634 s each on 16 vCPUs (AMD EPYC).", "r²SCAN force constants by finite differences, in our DFT code, 3 runs (151 atoms): 261 to 618 s each on 8 vCPUs (Intel Xeon).", "the molecule H₂ in each method, in our DFT code (2 atoms): 108 s on 8 vCPUs (AMD EPYC 9755).", "single points in HSE06, DD-PBE0, HISS, with the search for lower states, in our DFT code (151 atoms): 37 s on one H100.", "HSE06 relaxation and single point, in our DFT code (151 atoms): 23 s on one H100.", "single points in r²SCAN, HSE06, DD-PBE0, HISS, with the search for lower states, in our DFT code (150 atoms): 1,854 s on 32 vCPUs (AMD EPYC).", "single points in HSE06, with the search for lower states, in our DFT code (150 atoms): 34 s on one H100."]}